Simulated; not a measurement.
{"formula": "Ti12Al3Ge", "space_group": "Pmmm", "property": "electric field gradients and quadrupole couplings", "method": {"name": "r²SCAN", "program": "dft", "known_error": "In our tests on 74 crystals, none a known magnet or with a U, 83 quadrupole couplings lay typically 10% from the measured ones, but small ones can be far off, and in four salts with nearly degenerate d orbitals Fe's Mössbauer splittings were mostly 1.6 to 3 times too large."}, "notes": ["The gradients are for atoms at rest. Vzz is the tensor's principal value of largest size. A coupling is the size of eQVzz/h, for the isotope's tabulated quadrupole moment Q (Stone, IAEA, INDC(NDS)-0833, 2021). A site's number counts its element's sites in the structure's order.", "The remaining notes are on the crystal's structure and ground state.", "r²SCAN can give a metal moments that are too large, or that the real one lacks, and can choose the wrong order."], "caution": "Some of these results are doubtful; see the notes after them.", "structure": {"cell": {"a": 5.129, "b": 5.099, "c": 10.171}, "sites": [["Ti", "2m", 0, 0.25, 0], ["Ti", "2n", 0, 0.251, 0.5], ["Ti", "2s", 0.5, 0, 0.1238], ["Ti", "2s", 0.5, 0, 0.3753], ["Ti", "4x", 0.2518, 0.5, 0.2529], ["Al", "1f", 0.5, 0.5, 0], ["Al", "2q", 0, 0, 0.2513], ["Ge", "1h", 0.5, 0.5, 0.5]], "relaxed_in": "r²SCAN", "starting_structure": "a calculated one from the Alexandria database"}, "values": {"sites": {"Ti1": {"Vzz_1e21_V_per_m2": 4.43, "asymmetry": 0.06, "isotope": "49Ti", "quadrupole_coupling_size_MHz": 26.5, "highest_NQR_line_MHz": 5.67}, "Ti2": {"Vzz_1e21_V_per_m2": -2.67, "asymmetry": 0.68, "isotope": "49Ti", "quadrupole_coupling_size_MHz": 16.0, "highest_NQR_line_MHz": 3.26}, "Ti3": {"Vzz_1e21_V_per_m2": 4.92, "asymmetry": 0.08, "isotope": "49Ti", "quadrupole_coupling_size_MHz": 29.4, "highest_NQR_line_MHz": 6.29}, "Ti4": {"Vzz_1e21_V_per_m2": 3.11, "asymmetry": 0.75, "isotope": "49Ti", "quadrupole_coupling_size_MHz": 18.6, "highest_NQR_line_MHz": 3.74}, "Ti5": {"Vzz_1e21_V_per_m2": 3.65, "asymmetry": 0.31, "isotope": "49Ti", "quadrupole_coupling_size_MHz": 21.8, "highest_NQR_line_MHz": 4.62}, "Al1": {"Vzz_1e21_V_per_m2": -0.25, "asymmetry": 0.17, "Vzz_axis": "along b", "isotope": "27Al", "quadrupole_coupling_size_MHz": 0.901, "highest_NQR_line_MHz": 0.269}, "Al2": {"Vzz_1e21_V_per_m2": 0.17, "asymmetry": 0.65, "Vzz_axis": "along a", "isotope": "27Al", "quadrupole_coupling_size_MHz": 0.603, "highest_NQR_line_MHz": 0.169}, "Ge": {"Vzz_1e21_V_per_m2": -1.21, "asymmetry": 0.18, "isotope": "73Ge", "quadrupole_coupling_size_MHz": 5.73, "highest_NQR_line_MHz": 0.952}}}, "ground_state": {"method": "r²SCAN", "program": "dft", "energy_above_hull_meV_per_atom": 62, "magnetic_order": "ferrimagnetic", "kind_of_order_is_decided_in_this_method": false}, "notes_on_the_results": {"notes": ["By Löwdin's projections, Al1's p orbital along the axis of Vzz holds 0.97 electrons, and the two across it 0.97 each on average; Al2's p orbital along the axis of Vzz holds 0.97 electrons, and the two across it 0.97 each on average. These counts move charge from anions to cations, so they compare only between sites with like neighbours, and to about 0.03 electron. In our tests an imbalance of under 0.2 electron followed the gradient poorly.", "At Ti1, Ti2, Ti3, Ti4, Ti5 and Ge, a coarser mesh of k-points may change the gradient by up to a quarter, or by 0.04 × 10²¹ V/m² where it is small.", "The gradients are those of the magnetic state, whose order, uneven filling of the orbitals or slight distortion can give a site a gradient or an asymmetry that the structure's symmetry forbids. Where it makes a site's atoms differ, the largest is given. Vzz runs from +3.39 to +3.65 at Ti5 and from −1.21 to −1.13 at Ge. An NQR line leaves out the hyperfine field of that order, which would split it.", "The remaining notes are on the crystal's structure and ground state.", "The magnetic order is undecided, since the lowest states are too close to rank with confidence."]}, "run_times": {"this_property": ["r²SCAN single point with electric field gradients, 2 runs (32 atoms, spin-polarised): 65 s (112 k-points) and 2.9 min (192 k-points) on 16 vCPUs.", "r²SCAN single point (32 atoms, 192 k-points, spin-polarised): 3.0 min on 16 vCPUs (AMD EPYC).", "Together these used 1.8 vCPU-hours."]}}